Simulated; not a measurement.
{"material": "amorphous Si₆₇Zr₂₄B₉ oxynitride with 16% N", "nominal_atomic_percent": {"B": 3.2, "N": 10.31, "O": 54.11, "Si": 23.84, "Zr": 8.54}, "how_its_cells_were_made": "The learned potential PET-MAD-S 1.6 cooled 6 melts of about 100 atoms (starting temperature 4200 to 4500 K) at 120 K/ps, with its pressure corrected to DFT's, to 45% of their starting temperature, and then to 300 K in a few ps. VASP, in r²SCAN+rVV10 without spin, then relaxed each glass's atoms and volume at 0 K. Springs kept the hot anions from pairing. So fast a quench leaves more disorder than a real glass has, and the composition may really crystallise or unmix.", "caution": "Some of these results are doubtful; see the notes after them.", "cells": 6, "density": {"method": "The volume that VASP's r²SCAN+rVV10 gave after the learned potential's quench.", "known_error": "It was 4% from the measured density (root mean square) in 45 oxide glasses and dense films.", "g_per_cm3": 3.08}, "thermal_conductivity": {"method": "Calculated by the harmonic theory of Allen and Feldman, in r²SCAN+rVV10 without spin, by our plane-wave PAW DFT code. That relaxed each cell's atoms again at its volume, to 0.003 eV/Å, and found its force constants by perturbation theory, at 500 eV and Γ. They were interpolated to 4×4×4 wavevectors, with the long-ranged forces of the Born charges. A mode's diffusivity sums its couplings to the others by the heat flux, and we gave that sum's delta function a Gaussian's standard deviation of 1.4 to 1.5 meV, which is four spacings of the lower half of the modes. The modes have Bose–Einstein statistics, and the structure is frozen at every temperature. Anharmonicity, the long free paths of sound waves, any electrons' heat and a film's interfaces are left out.", "known_error": "It usually reads low, and it failed its check on films. For about 55 bulk oxide glasses at room temperature, it gave a median 0.8 of the measured value, and 0.65 to 1.1 for eight in ten. About a quarter of those were measured as diffusivities, which we multiplied by our own heat capacities. For 19 oxide and nitride films the median was 0.8 too, but that range was 0.5 to 1.6, and it predicted the changes between one laboratory's films no better than assuming none. In–Zn and In–Ga–Zn oxides read 0.45 to 0.75, and no oxide of Hf or Zr could be checked. Other temperatures are nearly unchecked, and the cold values can be much lower still, as Si₃N₄'s was at 100 K.", "numerical_tests": "In tests on three to fourteen oxide cells each, other k-points, a higher cutoff or HSE06 moved the value at 300 K by under 2%. Twice the atoms moved Al₂O₃'s by 2%, and SiO₂'s by −1 ± 8%. VASP's force constants, with our own sum, agreed within 3% in two cells.", "at_300_k_w_per_m_k": 0.789, "its_standard_error_over_the_cells": 0.02, "by_cell_at_300_k_w_per_m_k": {"1": 0.771, "2": 0.722, "3": 0.816, "4": 0.894, "5": 0.751, "6": 0.778}, "thermal_diffusivity_at_300_k_mm2_per_s": 0.414, "by_temperature_w_per_m_k": {"100 K": 0.398, "150 K": 0.549, "200 K": 0.654, "250 K": 0.731, "300 K": 0.789, "400 K": 0.87, "500 K": 0.92, "600 K": 0.954}}, "minimum_thermal_conductivity": {"method": "Cahill and Pohl's formula, for comparison, with the speeds of sound from Voigt's averages of VASP's r²SCAN+rVV10 elastic constants. For those a learned potential proposed how the ions follow a strain.", "known_error": "For about 75 oxides and nitrides, the value at 300 K was a median 1.0 times the measured one, and 0.7 to 1.6 for eight in ten. Such cells' Young's moduli average about a fifth under the measured ones, so the speeds are probably a tenth low.", "longitudinal_and_transverse_speeds_km_per_s": [5.9, 3.39], "at_300_k_w_per_m_k": 1.1, "at_high_temperature_w_per_m_k": 1.2}, "thermodynamics": {"method": "Our harmonic sums over the same r²SCAN+rVV10 modes of our DFT code, at constant volume.", "known_error": "They weren't checked against measurements. They leave out anharmonicity, expansion, the glass transition and the configurational entropy.", "heat_capacity_j_per_g_k": {"100 K": 0.222, "150 K": 0.35, "200 K": 0.456, "250 K": 0.545, "300 K": 0.618, "400 K": 0.728, "500 K": 0.801, "600 K": 0.851}, "vibrational_entropy_at_300_k_j_per_k_and_mole_of_atoms": 14.7, "zero_point_energy_mev_per_atom": 98.7}, "vibrations": {"method": "Our sums over the same harmonic r²SCAN+rVV10 modes and Allen–Feldman diffusivities of our DFT code, with the cells pooled. A participation ratio is 1 where all atoms share a mode's energy equally.", "known_error": "They weren't checked against measurements. In four cells of various glasses, VASP's wavenumbers agreed within about 5 cm⁻¹ (root mean square). So small a cell describes the lowest band poorly, and overstates a localised mode's participation ratio.", "columns": ["per cent of the modes", "their mean diffusivity in mm²/s", "per cent of the conductivity at 300 K", "their mean participation ratio at Γ", "per cent of the infrared intensity at Γ, by the Born charges of every cell"], "by_wavenumber_per_cm": {"0 to 100": [5.6, 0.825, 17.9, 0.32, 0.3], "100 to 200": [12.9, 0.602, 29.3, 0.4, 1.2], "200 to 300": [13.2, 0.44, 20.3, 0.42, 3.0], "300 to 400": [12.6, 0.327, 12.8, 0.43, 5.7], "400 to 500": [10.9, 0.284, 8.4, 0.41, 8.2], "500 to 600": [7.6, 0.223, 3.9, 0.32, 6.6], "600 to 700": [6.6, 0.19, 2.3, 0.24, 6.2], "700 to 800": [6.0, 0.195, 1.7, 0.23, 7.5], "800 to 900": [5.4, 0.143, 0.9, 0.16, 10.3], "900 to 1000": [5.7, 0.159, 0.8, 0.15, 17.1], "1000 to 1100": [7.0, 0.229, 1.0, 0.18, 18.8], "1100 to 1200": [4.0, 0.229, 0.5, 0.13, 6.5], "1200 to 1300": [1.2, 0.143, 0.1, 0.05, 3.5], "1300 to 1400": [0.6, 0.091, 0.0, 0.03, 2.3], "1400 to 1500": [0.3, 0.073, 0.0, 0.02, 1.3], "1500 to 1600": [0.1, 0.047, 0.0, 0.02, 0.5], "1700 to 1800": [0.1, 0.048, 0.0, 0.02, 0.5], "1900 to 2000": [0.1, 0.024, 0.0, 0.02, 0.3]}}, "dielectric_response": {"method": "Perturbation theory in r²SCAN+rVV10 by our DFT code, on a shifted 2×2×2 mesh, with the ions' part from the harmonic modes at Γ. One soft mode can dominate that part in a cell, so these are medians over every cell.", "known_error": "These weren't themselves checked against measurements. In 356 oxide cells both constants were a median 2% above those of a method in VASP, whose static constant erred by about 25% against measured oxides. That one was 1.6 to 1.8 times too high for five of nine films with much La or Zr, and only 0.4 to 0.6 of the four highest measured constants, those of Nb₂O₅, SrTa₂O₆, LaLuO₃ and a bismuth borate.", "electronic_dielectric_constant": 2.93, "static_dielectric_constant": 7.48, "mean_born_charges_e": {"B": 2.21, "N": -2.2, "O": -1.91, "Si": 3.38, "Zr": 4.49}}, "notes_on_the_results": {"caution": ["In these cells, as last relaxed in r²SCAN+rVV10 by our DFT code, boron has only two neighbours within 2 Å at 2 of 20 sites. The learned potential's fast quench often leaves such atoms, which a real glass needn't have. In r²SCAN+rVV10, cells with them typically have a harmonic mode at 1,800 to 2,100 cm⁻¹, which cells without them lack."]}, "run_times": ["r²SCAN+rVV10 relaxation, perturbation theory with a field and Allen–Feldman sums in our DFT code, 6 runs (96 to 104 atoms): 343 to 480 s each on 16 vCPUs (AMD EPYC)."]}